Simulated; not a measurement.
{"formula": "Sr9Cr5O18", "space_group": "Cmc2_1", "property": "relaxed structure and formation energy", "method": {"name": "r²SCAN+U (U = 1 eV on Cr)", "program": "dft", "known_error": "On oxides and halides with a U in our tests, it missed measured formation enthalpies by 0.03 eV per atom and volumes by 1% on average. Its competing phases and elements may have used any of our builds. Put on one zero, their energies agreed within 0.13 meV per atom in nine of ten, but about one magnetic run in fifty ended in another state."}, "notes": ["A learned potential took the relaxation's first steps, and DFT finished it. No distortion of lower symmetry was looked for, except any that an order of spins or orbitals brings, so the crystal may be unstable against one.", "The hull is built from a list of measured and predicted phases of these elements, in the same method. Most of those were relaxed by a learned potential and then loosely by DFT, which in a few left the potential's cell as it was.", "The energies of the metals with a U, and of O₂, F₂ and Cl₂, each have a shift that is fitted to measured formation enthalpies.", "A label such as Sr1 counts that element's sites, in the structure's order.", "The formation energy is relative to fcc Sr (ferromagnetic in r²SCAN, unlike the real metal; the moments lower that metal by about 8 meV per Sr atom), Cr's fitted energy and O₂'s fitted energy.", "Our list of phases has no other structure of this formula, so none was compared.", "In our tests on oxides, the gap in r²SCAN with a U missed measured ones by 0.5 eV on average, and was about as often too wide as too narrow.", "r²SCAN+U can choose the wrong magnetic order, or give one to a crystal that really has none."], "caution": "Some of these results are doubtful; see the notes after them.", "values": {"formation_energy_eV_per_atom": -2.807, "energy_above_hull_meV_per_atom": 0, "band_gap_eV": 0.49, "gap_is_direct": false, "least_direct_gap_eV": 0.51, "density_g_per_cm3": 5.06, "volume_Å3_per_atom": 13.72, "magnetic_order": "ferrimagnetic", "kind_of_order_is_decided_in_this_method": false, "net_moment_μB_per_formula_unit": 0.0, "dimensions_of_bonding": 3, "is_polar": true, "nearest_neighbours_Å": {"Cr–O": 1.78, "Sr–O": 2.35}, "neighbours": {"Sr1": "6 O (2 at 2.35 and 4 at 2.67 to 2.84 Å, the nearest two 178° apart) [SrO₆ octahedron, uneven bonds, angles 64 to 112°]", "Sr2 and Sr3": "9 O (8 at 2.56 to 2.76 and 1 at 3.10 to 3.11 Å)", "Sr4 and Sr5": "9 O at 2.48 to 2.78 Å", "Cr1": "4 O (2 at 1.78, 1 at 1.80 and 1 at 1.81 Å) [CrO₄ tetrahedron, angles 105 to 126°]", "Cr2": "6 O at 1.95 to 2.03 Å [CrO₆ octahedron]", "Cr3": "5 O (1 at 1.78, 2 at 1.81 and 2 at 1.92 Å) [CrO₅ square pyramid]", "O1 and O2": "1 Cr at 1.80 to 1.81 Å and 4 Sr at 2.60 to 2.84 Å", "O3": "1 Cr at 1.78 Å and 4 Sr (2 at 2.64 to 2.65 and 2 at 3.10 to 3.11 Å)", "O4": "1 Cr at 1.99 Å and 5 Sr (1 at 2.35 and 4 at 2.66 to 2.76 Å)", "O5, O6, O7 and O8": "2 Cr at 1.81 to 2.01 Å (165 to 174° apart) and 4 Sr at 2.54 to 2.74 Å", "O9": "1 Cr at 2.03 Å and 5 Sr at 2.48 to 2.78 Å", "O10": "1 Cr at 1.78 Å and 5 Sr at 2.52 to 2.72 Å"}, "shortest_distances_of_other_pairs_Å": {"Sr–Cr": 3.09, "Sr–Sr": 3.59, "Cr–Cr": 3.79}, "lowest_mixture_of_other_formulas": [{"formula": "Sr2CrO4", "space_group": "Pna2_1", "share_of_atoms": 0.656, "formation_energy_eV_per_atom": -2.801, "structure_is_from": "the Materials Project"}, {"formula": "SrCr2O4", "space_group": "Pmmn", "share_of_atoms": 0.219, "formation_energy_eV_per_atom": -2.66, "structure_is_from": "the Materials Project"}, {"formula": "SrO", "space_group": "Fm-3m", "share_of_atoms": 0.125, "formation_energy_eV_per_atom": -3.05, "structure_is_from": "the Materials Project"}], "energy_above_that_mixture_meV_per_atom": -6}, "measured": ["Measured: volume 13.70 Å³/atom (diffraction)."], "structure": {"cell": {"a": 30.098, "b": 5.403, "c": 10.797}, "sites": [["Sr", "4a", 0, -0.0115, 0], ["Sr", "8b", 0.0841, 0.0057, 0.247], ["Sr", "8b", 0.0845, 0.4854, 0.0003], ["Sr", "8b", 0.2033, -0.0002, 0.748], ["Sr", "8b", 0.2059, 0.4845, 0.9976], ["Cr", "4a", 0, 0.4343, 0.7811], ["Cr", "8b", 0.1443, 0.0094, 0.4977], ["Cr", "8b", 0.1536, 0.4995, 0.7478], ["O", "4a", 0, 0.1025, 0.7589], ["O", "4a", 0, 0.4773, 0.9466], ["O", "8b", 0.0525, 0.4611, 0.2274], ["O", "8b", 0.0782, 0.0057, 0.4985], ["O", "8b", 0.145, 0.2436, 0.8686], ["O", "8b", 0.1414, 0.2728, 0.6288], ["O", "8b", 0.1412, 0.2745, 0.3671], ["O", "8b", 0.1461, 0.2444, 0.1263], ["O", "8b", 0.2117, 0.0292, 0.497], ["O", "8b", 0.2129, 0.4987, 0.7483]], "relaxed_in": "r²SCAN+U (U = 1 eV on Cr)", "before_relaxation": {"source": "a calculated one from the Materials Project", "space_group": "Cmc2_1", "cell": {"a": 30.435, "b": 5.466, "c": 10.941}, "sites": [["Sr", "4a", 0, 0.0045, 0], ["Sr", "8b", 0.0838, 0.0062, 0.2471], ["Sr", "8b", 0.0842, 0.4992, 0.0013], ["Sr", "8b", 0.2049, 0.0002, 0.7486], ["Sr", "8b", 0.2067, 0.4991, 0.9983], ["Cr", "4a", 0, 0.4407, 0.7792], ["Cr", "8b", 0.1453, 0.0011, 0.4981], ["Cr", "8b", 0.1511, 0.4998, 0.7484], ["O", "4a", 0, 0.1066, 0.7587], ["O", "4a", 0, 0.485, 0.9455], ["O", "8b", 0.0527, 0.4536, 0.2245], ["O", "8b", 0.0778, 0.0035, 0.4991], ["O", "8b", 0.1419, 0.2582, 0.8685], ["O", "8b", 0.1427, 0.2586, 0.6281], ["O", "8b", 0.1427, 0.2595, 0.3688], ["O", "8b", 0.1438, 0.258, 0.1275], ["O", "8b", 0.2121, 0.0015, 0.4975], ["O", "8b", 0.2133, 0.4981, 0.7492]]}}, "notes_on_the_results": {"notes": ["Through its 6 O, Sr1 shares edges with 8 Sr and 1 Cr, and corners with 4 Sr (Sr–O–Sr 156 to 157°) and 4 Cr. Through their 9 O, Sr2 and Sr3 each share faces with 5 Sr and 2 Cr, edges with 2 Sr and 3 Cr, and corners with 9 Sr and 1 Cr. Through their 9 O, Sr4 and Sr5 each share faces with 5 Sr and 4 Cr, edges with 4 Sr, and corners with 8 Sr and 1 Cr. Through its 4 O, Cr1 shares edges with 5 Sr, and corners with 6 Sr. Through its 6 O, Cr2 shares faces with 8 Sr, and corners with 2 Sr and 4 Cr (Cr–O–Cr 165 to 174°). Through its 5 O, Cr3 shares faces with 4 Sr, edges with 4 Sr, and corners with 1 Sr and 4 Cr (Cr–O–Cr 165 to 174°).", "The relaxed crystal is itself among the listed phases, one from the Materials Project, and the Materials Project or the COD lists a sample in its space group.", "The magnetic order is undecided, since the lowest states are too close to rank with confidence.", "Occupations of the d shells' natural orbitals, out of 1 for each spin, with U = 1 eV on Cr: Cr1, majority 0.97 × 2, 0.38, 0.37, 0.34 and minority 0.31, 0.30, 0.29, 0.20, 0.18; Cr2, majority 0.98 × 3, 0.32, 0.28 and minority 0.25, 0.23, 0.12, 0.11 × 2; Cr3, majority 0.98 × 2, 0.41, 0.38, 0.34 and minority 0.33, 0.30, 0.26, 0.19 × 2.", "The electrons with a U may settle in several states, and this is the lowest that a search found in this cell.", "The band gap is indirect, from the zone-boundary point k = (1, 0, 0) to a point near k = (0, 0.22, 0). Both edges of the gap belong to the spin of the positive moments. The least direct gap within one spin lies at a point near k = (0.17, 0.14, 0). Here k is in the reciprocal axes of the conventional cell."]}, "run_times": {"relaxation_and_ground_state": ["The learned potential PET-OMat, first guess at the structure, which DFT may not use (64 atoms): 13 s on 4 vCPUs (AMD EPYC).", "r²SCAN+U single point, 102 runs: from 32 s (64 atoms, 10 k-points, spin-polarised, light settings) to 8.7 min (64 atoms, 36 k-points, spin-polarised, light settings) on 16 vCPUs, summing to 3.9 h.", "r²SCAN+U search for the lowest filling of the orbitals, 2 runs (64 atoms, 6 k-points, spin-polarised, light settings): 70 s to 15 min each on 16 vCPUs.", "r²SCAN+U relaxation, 5 runs (spin-polarised): from 3.8 min (64 atoms, 36 k-points, 7 steps) to 9.1 min (64 atoms, 60 k-points, 15 steps) on 16 vCPUs (AMD EPYC), summing to 28 min.", "r²SCAN+U single point with band energies, 2 runs (64 atoms, 60 k-points, spin-polarised): 2.6 min (bands at 40 k-points) and 3.5 min (bands at 59 k-points) on 16 vCPUs (AMD EPYC).", "Together these used 75 vCPU-hours."]}}